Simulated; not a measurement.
{"formula": "Ba2CaAl2Ge2", "space_group": "Immm", "property": "orbital make-up of the electronic states", "method": {"name": "r²SCAN, with Löwdin's projections of the states", "program": "our DFT code", "known_error": "In our tests on 61 crystals, our DFT code and VASP agreed within 0.05 eV on a centre and 1 point on a share nine times in ten, but another choice of orbitals often changes a share by 10 to 60% of itself, and typically moves a centre by 0.1 eV, or by 0.3 for an early metal's d and 0.7 for a metal's p."}, "notes": ["Our DFT code projects the states on free atoms' orbitals, made orthogonal by Löwdin's method, and our own script averages over energy, so counts and shares are approximate.", "A shell's centre is the mean energy of the middle 80% of its filled states, over all its element's atoms, and its marks are the means around their 10% and 90% points. Its count includes its share of the bonds, so a formally empty shell has one too.", "Energies are from the Fermi level, and states are counted down to −17 eV. A shell may have gaps between its marks, so its centre is a mean and needn't be a level. Weight in a distant band can pull a mark far out, and the centre too.", "Densities of states are of both spins, and are converged to about 5%, except beside narrow peaks and in dips. Those at the Fermi level are averaged over about 0.1 eV, so beside a steep edge they take in its tail.", "The rest of the states lies in shells that aren't named, such as most elements' outer s, or in no orbital, as between the atoms. Most metals' empty p shells aren't projected on, so their neighbours' counts and shares take in part of that weight.", "The empty d shells of Ba and Ca are projected on for the shares, and not for the counts.", "The d shells of Ba and Ca are wide enough to take in part of the neighbours' states, so their weight at the Fermi level can be too high.", "These states are calculated without spin–orbit coupling, which would split Ba 5p."], "values": {"filled_shells": {"Ba 5p": {"electrons_per_atom": 6.0, "centre_eV": -14.26, "lower_mark_eV": -14.5, "upper_mark_eV": -13.8}, "Al 3p": {"electrons_per_atom": 2.5, "centre_eV": -2.89, "lower_mark_eV": -8.2, "upper_mark_eV": -0.7}, "Ge 4s": {"electrons_per_atom": 1.5, "centre_eV": -8.42, "lower_mark_eV": -9.3, "upper_mark_eV": -4.6}, "Ge 4p": {"electrons_per_atom": 3.8, "centre_eV": -2.14, "lower_mark_eV": -4.8, "upper_mark_eV": -1.0}}, "states_at_the_fermi_level_per_eV_per_atom": 0.3, "mean_states_per_eV_per_atom_in_ranges_from_the_fermi_level": {"−1.5 to 0 eV": 0.44, "−0.3 to 0 eV": 0.27, "0 to 0.3 eV": 0.36, "0 to 1.5 eV": 0.59}, "shares_at_the_fermi_level_percent": {"Ba 5d": 42, "Al 3p": 21, "Ca 3d": 18, "Ge 4p": 9, "the rest": 9}, "states_at_the_fermi_level_per_eV_per_atom_of_its_element": {"Ba 5d": 0.44, "Ca 3d": 0.38, "Al 3p": 0.22, "Ge 4s": 0.005, "Ge 4p": 0.096}}, "structure": {"cell": {"a": 4.256, "b": 4.875, "c": 20.006}, "sites": [["Ba", "4i", 0, 0, 0.183], ["Ca", "2b", 0, 0.5, 0.5], ["Al", "4j", 0.5, 0, 0.4378], ["Ge", "4i", 0, 0, 0.3689]], "relaxed_in": "r²SCAN", "starting_structure": "a calculated one from the Open Quantum Materials Database"}, "ground_state": {"method": "r²SCAN", "program": "our DFT code", "energy_above_hull_meV_per_atom": 33, "magnetic_order": "none"}, "notes_on_the_results": {"notes": ["Within 1.5 eV of the Fermi level the density of states, per eV and atom and averaged over about 0.1 eV, is highest (0.99) at +0.70 eV. It stays above half of that from +0.33 to +0.93 eV. Within 1.5 eV of the Fermi level it is lowest (0.19) at −0.40 eV."]}, "run_times": {"this_property": ["Our DFT code, r²SCAN single point with density of states, 2 runs (7 atoms, 9×9×9 k-mesh, 16×16×16 k-mesh for the density of states): 35 to 37 s each on 16 vCPUs (AMD EPYC).", "Of these, the runs added for the analysis of the shells (methods run: r²SCAN) used 9.3 vCPU-minutes.", "Of these, the runs added for the analysis of the Fermi level (methods run: r²SCAN) used 9.9 vCPU-minutes.", "A calculation may also rest on runs that weren't added for it."]}}